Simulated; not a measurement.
{"formula": "LaAgSb2", "space_group": "P4/nmm", "property": "the elastic constants, and the bulk, shear and Young's moduli", "method": {"name": "small strains, starting from the crystal as relaxed in revPBE+D3", "program": "our DFT code", "run_in": "revPBE+D3", "as_run": ["Our DFT code strained the relaxed crystal, in revPBE+D3."], "in_general": "The cell is strained slightly along each independent direction, its atoms are relaxed, and the elastic constants are read from the stresses, in the ground state's own method and magnetic order. The moduli are Hill's means for a dense polycrystal at 0 K. They say how a perfect crystal gives at first, and nothing of when it yields or breaks. Our DFT code, VASP or ABINIT gives the forces and stresses, and our own scripts fit the constants to them. Outside our DFT code they also relax the atoms, and they correct VASP's stress for its cutoff."}, "notes": ["Our DFT code strained the relaxed crystal, in revPBE+D3."], "values": {"bulk_modulus_in_GPa": 72, "shear_modulus_in_GPa": 39, "Young's_modulus_in_GPa": 99}, "structure": {"origin_choice": 2, "cell": {"a": 4.362, "c": 10.543}, "sites": [["La", "2c", 0.25, 0.25, 0.26], ["Ag", "2a", 0.75, 0.25, 0], ["Sb", "2b", 0.75, 0.25, 0.5], ["Sb", "2c", 0.25, 0.25, 0.8247]], "relaxed_in": "revPBE+D3", "starting_structure": "a calculated one from the Materials Project"}, "notes_on_the_results": {"notes": ["Elastic constants in GPa (atoms relaxed under strains of about 2%, x along a and y in the plane of a and b): C₁₁ = 126, C₁₂ = 60.0, C₁₃ = 51.0, C₃₃ = 85.5, C₄₄ = 42.6, C₆₆ = 62.5.", "A polycrystal, by Hill's mean: bulk modulus 71.7 GPa, shear modulus 39.2 GPa, Young's modulus 99.4 GPa, Poisson's ratio 0.27."]}, "run_times": {"this_calculation": ["Our DFT code, revPBE+D3 relaxation in a fixed cell for the elastic constants, 4 runs (8 atoms, 1,792 k-points): from 29 s (3 steps) to 1.9 min (4 steps) on 16 vCPUs (AMD EPYC), summing to 4.6 min."]}}